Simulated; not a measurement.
{"formula": "Rh2NbIn", "space_group": "Fm-3m", "property": "magnetic ordering temperature, exchange couplings and magnons", "method": {"name": "r²SCAN linear response, with a classical Monte Carlo", "program": "The DFT code and UppASD 6.0.2"}, "notes": ["The spins are turned slightly, with all the electrons free to relax, and the energy is mapped on E = −Σ J e·e over pairs of unit vectors, so a positive J favours parallel spins.", "The Curie–Weiss temperature is much rougher than an ordering temperature, and can have the wrong sign where couplings compete.", "A coupling's neighbours are the number of such pairs that an atom of its first site has, on average."], "caution": "Some of these results are doubtful; see the notes after them.", "values": {"curie_temperature_K": 156, "mean_field_temperature_K": 190, "curie_weiss_temperature_K": 190, "model_keeps_the_order": true, "magnon_bandwidth_meV": 384, "spin_wave_stiffness_meV_Å2": 437, "exchange_stiffness_pJ_per_m": 3.3, "mean_spins_with_what_they_induce_μB": {"Rh": 0.6}, "chief_couplings": [{"pair": "Rh–Rh", "distance_Å": 3.19, "neighbours": 6, "J_meV": 6.12}, {"pair": "Rh–Rh", "distance_Å": 4.51, "neighbours": 12, "J_meV": -0.46}, {"pair": "Rh–Rh", "distance_Å": 5.53, "neighbours": 8, "J_meV": 2.15}, {"pair": "Rh–Rh", "distance_Å": 6.38, "neighbours": 6, "J_meV": -1.52}, {"pair": "Rh–Rh", "distance_Å": 7.14, "neighbours": 24, "J_meV": 0.52}, {"pair": "Rh–Rh", "distance_Å": 9.58, "neighbours": 6, "J_meV": -0.91}, {"pair": "Rh–Rh", "distance_Å": 9.58, "neighbours": 12, "J_meV": -0.15}, {"pair": "Rh–Rh", "distance_Å": 9.58, "neighbours": 12, "J_meV": 0.09}]}, "structure": {"cell": {"a": 6.384}, "sites": [["Rh", "8c", 0.25, 0.25, 0.25], ["Nb", "4a", 0, 0, 0], ["In", "4b", 0.5, 0.5, 0.5]], "relaxed_in": "r²SCAN", "starting_structure": "a calculated one from the Alexandria database"}, "ground_state": {"method": "r²SCAN", "program": "dft", "energy_above_hull_meV_per_atom": 80, "magnetic_order": "ferromagnetic"}, "notes_on_the_results": {"notes": ["In this calculation it is a metal. The moment on Nb (0.29 μB) counts as induced, and not as a spin. Induced moments are by Hirshfeld's partitioning.", "All of one atom's couplings add up to: Rh +49.2 meV. The model fades them out between 12 and 24 Å, and each sum is of the faded ones, though the chief couplings are given whole.", "In the model this order is stable against every small turn, so no spiral, canting or other order lies lower.", "Moments this small change their size as they turn, which the model leaves out, so the temperatures may be wrong by a factor of two or more. Couplings that oppose this order cancel 38% of those that favour it. The Monte Carlo's figure is sensitive to errors in that share.", "The magnons are from linear spin-wave theory without anisotropy. The higher magnons would be broadened by the electrons' spin flips. The model holds these small moments at a fixed size, so its magnons may be far off.", "The response is on a k-mesh of 1,331 points, with a smearing of 0.1 eV.", "A metal's distant couplings converge slowly. In our test on 142 metals of up to 16 atoms, by the force theorem, a k-mesh 1.5 times as fine, with the couplings faded out by 36 Å, changed the mean-field temperature by a median 1%. It changed those stiffnesses and magnon speeds that we would give as values by a median 3%, and one in ten by over 14%, and it reversed the order's stability against small turns in 9 of the metals.", "The remaining notes are on the crystal's structure and ground state.", "The crystal lies 80 meV per atom above another structure of this formula, one from OQMD in space group I4/mmm.", "DFT often gives a metal weak moments that the real one lacks, so this one's may not be real.", "The ground state leaves out spin–orbit coupling, which is strong on Rh, and can change or remove the moments, and with them the order and any gap."]}, "run_times": {"this_property": ["r²SCAN single point (4 atoms, 6×6×6 k-mesh, spin-polarised, light settings): 7 s on 4 vCPUs (Intel Xeon).", "r²SCAN single point with exchange couplings (4 atoms, 11×11×11 k-mesh, spin-polarised): 5.5 min on 4 vCPUs (Intel Xeon).", "UppASD, classical Heisenberg Monte Carlo temperature scan with the model's ground state and spin waves (2 spins and 1,790 couplings per cell, supercells of some thousands of spins): 5.1 min on 4 vCPUs (Intel Xeon).", "Together these used 43 vCPU-minutes."]}}